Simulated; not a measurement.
{"formula": "Na2UHfSe4", "space_group": "P2/m", "property": "band gap", "method": {"name": "HSE06, without phonons or spin–orbit coupling", "program": "dft", "known_error": "In our tests HSE06 left no gap in two magnets that are measured to have one of about 1 eV or more."}, "notes": ["The calculation keeps the crystal's symmetry, so it could miss a gap that needs orbitals or charges to order, or atoms to pair.", "The remaining notes are on the crystal's structure and ground state.", "A partly filled 5f shell has several states in r²SCAN, and a calculation can end in one that is up to 0.1 eV per atom above the lowest, with another gap and another ranking of the magnetic orders. In our tests, r²SCAN's volumes for metals with moments on uranium ran from 4% too small to 7% too large.", "DFT can miss strong correlation in the 5f bands of uranium, so the real states at the Fermi level may be quite different.", "r²SCAN can give a metal moments that are too large, or that the real one lacks, and can choose the wrong order."], "caution": "The crystal's structure or ground state is in some doubt; see the notes after the results.", "structure": {"cell": {"a": 6.936, "b": 3.967, "c": 7.425, "beta": 107.79}, "sites": [["Na", "1a", 0, 0, 0], ["Na", "1e", 0.5, 0.5, 0], ["U", "1f", 0, 0.5, 0.5], ["Hf", "1g", 0.5, 0, 0.5], ["Se", "2m", 0.2656, 0, 0.7375], ["Se", "2n", 0.2761, 0.5, 0.2744]], "relaxed_in": "r²SCAN", "starting_structure": "a calculated one from the Alexandria database"}, "values": {"band_gap_eV": 0.0}, "ground_state": {"method": "r²SCAN", "program": "dft", "energy_above_hull_meV_per_atom": 51, "band_gap_eV": 0.0, "band_gap_with_spin_orbit_eV": 0.0, "magnetic_order": "antiferromagnetic"}, "notes_on_the_results": {"notes": ["The remaining notes are on the crystal's structure and ground state.", "The ground state's moments on uranium are the spins alone, without the orbital moments that spin–orbit coupling brings. The real moments on uranium, and their order, may be quite different, and in many such metals they vanish."]}, "run_times": {"this_property": ["HSE06 single point with band energies, 2 runs (16 atoms, 40 k-points, bands at 11 k-points, spin-polarised): 15 to 28 min each on 32 vCPUs.", "PBEsol+U single point, 3 runs (16 atoms, 8 k-points, spin-polarised): 16 to 76 s each on 4 vCPUs (Intel Xeon), summing to 1.8 min.", "PBEsol+U search for the lowest filling of the orbitals (16 atoms, 8 k-points, spin-polarised, light settings): 90 s on 4 vCPUs (Intel Xeon).", "HSE06 single point with band energies, with its SCF unconverged, 4 runs (16 atoms, 40 k-points, bands at 11 k-points, spin-polarised): 3.4 to 8.9 min each on 32 vCPUs, summing to 23 min.", "Together these used 35 vCPU-hours."]}}